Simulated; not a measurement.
{"formula": "C4H5LiO6", "space_group": "P2_1", "property": "dielectric response", "method": {"name": "r²SCAN perturbation theory for the field, and r²SCAN+rVV10 finite displacements for the vibrations, at 0 K", "program": "dft"}, "notes": ["Harmonic stretches of bonds to H lie several per cent above the real ones.", "Any group that turns in the real crystal, and would add to the static permittivity, is held here in one orientation.", "The indices and the reflectance, at normal incidence, hold well below the gap and above the vibrations, and the polarisability is by Clausius and Mossotti's relation. A single permittivity is a mean over directions, and the single index and the reflectance follow from the mean electronic permittivity. The principal indices are listed lowest first, and the birefringence is their spread.", "Tensors have x along a and y in the plane of a and b, and a Born tensor is that of the atom at its site's listed position, with a row for each direction of the field. An element's sites are numbered in the structure's order.", "The listed frequencies are harmonic, at Γ and transverse, with each degenerate set given once. Stability away from Γ wasn't calculated.", "The static permittivity is for a cell that keeps its shape, so it leaves out any part from a piezoelectric strain.", "The remaining notes are on the crystal's structure and ground state.", "The gap in r²SCAN+rVV10 is typically 20 to 30% too narrow, by our tests."], "structure": {"cell": {"a": 5.027, "b": 8.22, "c": 7.407, "beta": 107.7}, "sites": [["Li", "2a", 0.0507, 0, 0.1601], ["H", "2a", 0.0974, 0.2969, 0.1384], ["H", "2a", 0.1414, 0.1765, 0.8701], ["H", "2a", 0.339, 0.7375, 0.6961], ["H", "2a", 0.3904, 0.3762, 0.6383], ["H", "2a", 0.4231, 0.031, 0.7412], ["C", "2a", 0.0151, 0.3651, 0.4764], ["C", "2a", 0.1737, 0.8143, 0.7177], ["C", "2a", 0.3021, 0.9704, 0.8224], ["C", "2a", 0.4992, 0.9221, 0.0161], ["O", "2a", 0.037, 0.7264, 0.8263], ["O", "2a", 0.0756, 0.065, 0.8373], ["O", "2a", 0.0852, 0.9346, 0.414], ["O", "2a", 0.2705, 0.3585, 0.9807], ["O", "2a", 0.2801, 0.3319, 0.5095], ["O", "2a", 0.4227, 0.9458, 0.1601]], "relaxed_in": "r²SCAN+rVV10", "starting_structure": "a measured one from the Crystallography Open Database"}, "values": {"static_permittivity": 3.98, "electronic_permittivity": 2.35, "ionic_permittivity": 1.63, "refractive_index": 1.53, "principal_refractive_indices": [1.47, 1.546, 1.579], "birefringence": 0.109, "reflectance_below_the_gap": 0.044, "electronic_polarisability_Å3_per_formula_unit": 10.8, "static_permittivity_tensor": [[3.52, 0, -0.18], [0, 3.36, 0], [-0.18, 0, 5.06]], "electronic_permittivity_tensor": [[2.39, 0, 0.02], [0, 2.16, 0], [0.02, 0, 2.49]], "born_charges_e": [{"site": "Li", "mean": 1.12, "tensor": [[1.2, 0.07, -0.12], [-0.02, 1.06, -0.03], [-0.16, 0.03, 1.11]]}, {"site": "H1", "mean": 0.66, "tensor": [[1.05, 0.25, -0.4], [0.15, 0.38, -0.14], [-0.35, -0.2, 0.57]]}, {"site": "H2", "mean": 0.62, "tensor": [[0.3, 0.19, 0.08], [0.17, 1.1, 0.24], [0.05, 0.21, 0.46]]}, {"site": "H3", "mean": 0.06, "tensor": [[0.04, 0.06, 0.02], [0.01, 0.07, 0.01], [0.08, 0, 0.06]]}, {"site": "H4", "mean": 0.83, "tensor": [[0.5, 0.18, 0.44], [0.08, 0.4, 0.17], [0.4, 0.41, 1.6]]}, {"site": "H5", "mean": 0.02, "tensor": [[-0.04, -0.05, 0.06], [0.03, 0.03, 0.02], [0.04, 0.05, 0.09]]}, {"site": "C1", "mean": 1.51, "tensor": [[2.06, -0.46, 0.1], [-0.61, 0.68, 0.31], [0.28, 0.56, 1.79]]}, {"site": "C2", "mean": 0.46, "tensor": [[0.59, 0.42, -0.36], [0.39, 0.5, -0.18], [-0.46, -0.04, 0.31]]}, {"site": "C3", "mean": 0.37, "tensor": [[0.56, -0.4, -0.19], [-0.45, 0.64, 0.03], [-0.03, 0.1, -0.1]]}, {"site": "C4", "mean": 1.55, "tensor": [[2.14, -0.82, -0.12], [-0.89, 0.61, 0.24], [-0.43, -0.02, 1.91]]}, {"site": "O1", "mean": -1.05, "tensor": [[-1.26, -0.12, 0.38], [-0.31, -0.95, 0.15], [0.38, 0.01, -0.95]]}, {"site": "O2", "mean": -1.0, "tensor": [[-0.89, 0.2, 0.03], [0.34, -1.37, -0.15], [0, -0.17, -0.75]]}, {"site": "O3", "mean": -1.15, "tensor": [[-1.15, -0.4, 0.47], [-0.27, -0.78, 0.43], [0.17, 0.43, -1.52]]}, {"site": "O4", "mean": -1.45, "tensor": [[-2.15, -0.69, -0.12], [-0.74, -1.19, -0.16], [0.22, 0.01, -1.02]]}, {"site": "O5", "mean": -1.17, "tensor": [[-1.61, 0.07, -0.61], [0.33, -0.48, -0.01], [-0.53, -0.27, -1.42]]}, {"site": "O6", "mean": -1.38, "tensor": [[-1.35, 0.31, 0.35], [0.37, -0.68, -0.24], [0.33, 0.13, -2.12]]}], "infrared_active_frequencies_cm-1": [48, 66, 70, 100, 108, 113, 125, 127, 134, 152, 160, 169, 183, 189, 194, 215, 250, 273, 275, 308, 309, 320, 325, 351, 361, 406, 410, 438, 444, 468, 490, 502, 519, 557, 558, 613, 613, 624, 625, 699, 702, 707, 720, 764, 769, 794, 798, 842, 847, 908, 910, 919, 921, 993, 998, 1054, 1062, 1083, 1088, 1125, 1127, 1227, 1237, 1258, 1259, 1298, 1299, 1318, 1323, 1331, 1334, 1400, 1415, 1442, 1442, 1451, 1455, 1483, 1489, 1591, 1602, 1717, 1729, 2837, 2840, 3026, 3027, 3068, 3068, 3360, 3362, 3421, 3454], "permittivity_that_each_adds": [0.02, 0.01, 0.21, 0.06, 0.0, 0.04, 0.02, 0.07, 0.12, 0.03, 0.02, 0.01, 0.0, 0.0, 0.01, 0.01, 0.07, 0.03, 0.0, 0.02, 0.02, 0.0, 0.0, 0.01, 0.06, 0.0, 0.09, 0.09, 0.03, 0.01, 0.01, 0.03, 0.06, 0.0, 0.01, 0.03, 0.01, 0.0, 0.02, 0.02, 0.0, 0.04, 0.0, 0.0, 0.01, 0.0, 0.02, 0.0, 0.0, 0.0, 0.0, 0.0, 0.0, 0.0, 0.0, 0.02, 0.01, 0.01, 0.0, 0.0, 0.02, 0.0, 0.0, 0.0, 0.0, 0.02, 0.0, 0.0, 0.02, 0.0, 0.0, 0.0, 0.02, 0.0, 0.0, 0.02, 0.0, 0.0, 0.0, 0.01, 0.03, 0.0, 0.02, 0.04, 0.0, 0.0, 0.0, 0.0, 0.0, 0.0, 0.01, 0.01, 0.0], "other_optical_frequencies_cm-1": [], "highest_polar_longitudinal_frequency_cm-1": 3463}, "ground_state": {"method": "r²SCAN+rVV10", "program": "dft", "energy_above_hull_meV_per_atom": 132, "magnetic_order": "none"}, "notes_on_the_results": {"notes": ["Of the 1.63 that the ions add to the mean permittivity, 0.21 comes from the vibration at 70 cm⁻¹ (kinetic energy 91% O). The polar vibrations' mean frequency, weighted by what each adds and taken over inverse squares, is 149 cm⁻¹. That leaves out those under 70 cm⁻¹, which together add only 0.03.", "The lowest optical vibration's kinetic energy is 64% O and 30% C, and the highest one's 94% H."], "on_the_method": {"known_error": "In our tests against measurements, in r²SCAN, electronic permittivities of main-group and closed-shell compounds were typically 4% too high (65 crystals), and static ones under 20 were 4% off (85, mostly measured at room temperature), but no tested crystal was molecular or hydrogen-bonded."}}, "run_times": {"this_property": ["r²SCAN+rVV10 finite-difference Γ-point phonons with their ground state (32 atoms, 36 k-points): 5.3 min on 16 vCPUs (AMD EPYC).", "r²SCAN DFPT permittivity and Born charges with their ground state (32 atoms, 36 k-points, further k-points of its own for the field's response): 17 s on 16 vCPUs (AMD EPYC).", "Together these used 90 vCPU-minutes."]}}